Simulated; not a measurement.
{"formula": "PbMo6S8", "space_group": "R-3", "property": "Bader charges", "method": {"name": "r²SCAN, with Bader's analysis of the density", "program": "our DFT code", "known_error": "In our tests on over 100 crystals, our DFT code's and VASP's mean charges of an element differed by 0.01 e in the median, and by about 0.3 e at most, in perchlorates, where our DFT code's match a calculation with all the electrons."}, "notes": ["Sites are numbered by element in the order of the structure's list, and are given only where an element's atoms differ by 0.05 e or more.", "A Bader charge is not an oxidation state: in a salt it's usually smaller, and in an alloy it also counts how the atoms share the space.", "Our own script averages the atoms' charges, and gives any maximum of the density on a bond between two like atoms of a non-metal or metalloid to those atoms.", "Electrons between the atoms, as in an electride, count as an atom's unless the density has a maximum there.", "The values leave out spin–orbit coupling."], "caution": "The crystal's structure or ground state is in some doubt; see the notes after the results.", "values": {"mean_charges_e": {"Pb": 1.2, "Mo": 1.03, "S": -0.92}, "charges_of_unlike_sites_e": {"S1": -0.84, "S2": -0.94}, "mean_basin_volumes_Å3": {"Pb": 23.9, "Mo": 13.3, "S": 23.1}}, "structure": {"cell": {"a": 9.299, "c": 11.537}, "sites": [["Pb", "3a", 0, 0, 0], ["Mo", "18f", 0.013, 0.1708, 0.4043], ["S", "6c", 0, 0, 0.2451], ["S", "18f", 0.0106, 0.3763, 0.2512]], "relaxed_in": "r²SCAN", "starting_structure": "a measured one from the Crystallography Open Database"}, "ground_state": {"method": "r²SCAN", "program": "our DFT code", "energy_above_hull_meV_per_atom": 0, "magnetic_order": "ferromagnetic", "kind_of_order_is_decided_in_this_method": false}, "notes_on_the_results": {"notes": ["The remaining notes are on the crystal's structure and ground state.", "The magnetic order is undecided, since the lowest states are too close to rank with confidence. DFT often gives a metal weak moments that the real one lacks, so this one's may not be real.", "The ground state's Fermi level lies about 0.4 eV below a gap of about 1.0 eV, with 2 holes between them for every 15 atoms.", "The moments vanish in a run with spin–orbit coupling, so the magnetic order that is given may exist only without it."]}, "run_times": {"this_property": ["Our DFT code, r²SCAN single point with Bader charges (15 atoms, 324 k-points, spin-polarised): 42 s on 16 vCPUs (AMD EPYC)."]}}